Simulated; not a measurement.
{"property": "binding of a point defect to a dislocation", "host": "Ge", "host_structure": "diamond-cubic", "dislocation": "Lomer edge dislocation", "burgers_vector": "1/2⟨110⟩, 4.02 Å long", "line": "⟨110⟩", "glide_plane": "{001}", "form": "5/7 ring (rings as seen along the line)", "defect": "Te in place of Ge", "series": ["Substitutes for Ge, and its vacancy, at the Lomer edge dislocation in Ge, by defect", "Te in place of Ge at the dislocations of Ge, by dislocation", "Substitutional Te at the Lomer edge dislocation in diamond-cubic elements, by host"], "definition": "The defect's energy in the perfect crystal less that at its best place found at the core, each over the same cell without it, so that a positive value means attraction. The defect is defined by the atoms added and removed, and may take any shape. The main value has the Fermi level 12% of the way up each method's own gap, which is about as near to the middle as the clean cores stay neutral in HSE06, and on each side the charge that HSE06 makes stable there, among those found. The cores' own bands keep their filling.", "cell": "A periodic cell of 560 atoms, 16.1 Å long along the line, has two straight dislocations of opposite sign. Each lies 20 Å from the nearest other, and the cell was strained to cancel its mean stress, except along the line. One dislocation takes the defect.", "method": "Plane-wave PAW DFT in our DFT code, at 0 K, with no vibrations or spin–orbit coupling. Every run has a cutoff of 330 eV (the middle of its fade, and below the program's default for many elements), with our DFT code's larger frozen core for Ge, and Gaussian smearing of 0.01 eV. r²SCAN relaxed the structures, at its own lattice. The values in HSE06 and a dielectric-dependent r²SCAN hybrid (5.6% exact exchange, which is 1/ε∞ in r²SCAN) are single points on those. Each supercell's energy follows our DFT code's search for lower electronic states, magnetic ones included. The reference is a perfect supercell of 576 atoms with the same length along the line. Forces are under 0.02 eV/Å, at the k-point (¼, ¼, ¼). Charged cells have Kumagai and Oba's correction, with r²SCAN's static permittivity (a mean of 17.7), and the two cells are aligned by the potential at the atoms farthest from the cores. A charge counts only where our own test finds its carriers bound to the defect, and not spread through the cell or along a core. A carrier that only a hybrid's own relaxation would trap is missed.", "search": "At the core the learned potential PET-MAD made 60 relaxations, from unlike sites and from random leaps. At each charge of the main search another learned potential relaxed 40 starts. DFT relaxed 12 structures: the lowest of those and some sites picked for their strain or bonding, and at other charges its own lowest, and some for their likeness to the crystal's best. The perfect crystal was searched likewise, with 6 in DFT.", "known_errors": "This kind of calculation missed its small check against measurements. In Si, r²SCAN binds neutral O 44% and neutral B 90% more strongly than measured, and neutral Au 53% more weakly, though measurements average over sites. A weaker check of sites, mostly against images of nitride alloys, passed with 9 of 10: in eight cases in GaN, AlN and diamond (four from one experiment) r²SCAN puts the solute on the observed side of the core, as its size alone would, and in GaN it picks the dislocation that gathers more Al, but not the one that gathers more Mg. Binding energies in other hosts, and the charge levels, are unchecked. In 15 repeats, a cell with 1.8 times the atoms changed r²SCAN's binding by 0.025 eV (3%) on average, and by up to 0.08 eV (20%) for a charged dopant in GaAs. In 5, a longer line changed it by 0.016 eV (1%) on average. In 29 random cases, two searches from different seeds, one twice as wide and neither with exchanges of atoms, gave main values within 0.05 eV in 25. For a vacancy and an interstitial in SiC they differed by 0.6 and 0.7 eV (19 and 66%). In 6 cases the energy at some charge differed by over 0.1 eV, so the other charges and the levels are less sure. On 67 bindings in 14 semiconductors, r²SCAN in VASP differed by 0.024 eV (2%) on average, and at most by 0.18 eV (43%), for Cu in InP. That leaves out five in which VASP ended in another spin state, and those in which it gave no value. In 58 tests of r²SCAN, PBEsol and RPBE on small cells, these settings gave forces within 0.5% of those at 600 eV with the default cores.", "doubts": ["Some of these results are doubtful; see the notes after them."], "charge": {"at_the_core": 1, "in_the_perfect_crystal": 2}, "binding_energy_eV": {"r²SCAN": 0.83, "HSE06": 0.57, "dielectric-dependent r²SCAN hybrid": 0.75}, "agreement": "All find attraction. They span 0.26 eV, or 36% of their mean size.", "by_charge": {"+2": {"r²SCAN at the core": "4 Ge at 2.78–2.85 Å, 0.0 μB, and metastable, as freeing carriers to a band gains 0.51 eV", "r²SCAN in the perfect crystal": "4 Ge at 2.72 Å, 0.0 μB"}, "+1": {"r²SCAN at the core": "4 Ge at 2.76–3.04 Å, 1.0 μB", "r²SCAN in the perfect crystal": "4 Ge at 2.74 Å, 1.0 μB", "binding_eV": {"r²SCAN": 1.11, "HSE06": 1.07}}, "0": {"r²SCAN at the core": "4 Ge at 2.76–3.00 Å, 0.0 μB", "r²SCAN in the perfect crystal": "4 Ge at 2.63–3.16 Å, 0.0 μB, and metastable, as freeing carriers to a band gains 0.42 eV"}, "−2": {"r²SCAN at the core": "leaves electrons in a band", "r²SCAN in the perfect crystal": "not calculated"}}, "charge_levels": {"about": "Transitions between the charges that count, in eV above the perfect crystal's valence edge, so with no shallow, hydrogen-like ones. HSE06 has only the charges that r²SCAN makes stable in or near its gap, at the core or in the crystal. The core's are given only within the window in which the clean core stays neutral, as judged by the clean array's bands and by opening a bond to trap two carriers.", "HSE06": {"crystal's_gap": 0.77, "in_the_perfect_crystal": {"+2/+1": 0.6}, "window": [0.05, 0.14], "at_the_core": "none found", "binding_eV_with_the_Fermi_level_at_the_window's_ends": [0.52, 0.61]}}, "by_place": {"about": "r²SCAN's binding at each unlike place that it relaxed, with the charge 0 there and in the perfect crystal. It leaves out 2 where the defect didn't hold that charge or the other dislocation changed, which may be lower. ", "columns": ["x from the core's middle (Å)", "y", "the clean site's volume (% over the crystal's)", "nearest atoms", "binding (eV)"], "rows": [[0.0, -2.8, 22.3, "4 Ge at 2.76–3.00 Å", 1.83], [-2.7, -1.5, 11.6, "4 Ge at 2.65–3.22 Å", 1.69]]}, "structures_in_r²SCAN": {"about": "Of the main states. Atoms are given in Å from the guest, with z along the line, and at the core y normal to {001}. The crystal's nearest neighbours are 2.46 Å apart. A Löwdin charge depends on its basis, and suits only a comparison of the two places.", "clean_core": {"period_ang": 4.02, "in_8.03_ang_of_line": {"rings_of_3_4_5_or_7_atoms": {"5": 4, "7": 4}, "atoms_without_their_four_usual_neighbours": {}}, "shortest_and_longest_bonds_ang": {"Ge–Ge": [2.37, 2.69]}, "least_and_greatest_bond_angle_deg": [97, 129]}, "at_the_core": {"ang_from_the_core's_middle": 2.8, "side": "away from the extra half-plane (stretched)", "clean_site's_Voronoi_volume_percent_over_the_crystal's": 22.3, "clean_site's_neighbours": {"Ge": 4}, "electron's_potential_energy_at_the_clean_site_over_the_far_atoms'_eV": -0.31, "nearest_atoms": "4 Ge at 2.76–3.04 Å", "ang_off_its_site": 0.08, "host_atoms_that_moved_over_0.3_bonds": 0, "Lowdin_charge_e": 0.24, "moment_added_to_the_cell_muB": 1.0, "guest's_Hirshfeld_moment_muB": 0.04, "charge_correction_eV": 0.04, "atoms": ["Te 0.00 0.00 0.00", "Ge 0.01 -1.73 2.15", "Ge 0.01 -1.73 -2.15", "Ge -2.72 1.29 0.00", "Ge 2.75 1.29 0.00", "Ge 0.01 -0.04 4.03", "Ge 0.01 -0.04 -4.03", "Ge -2.09 -3.18 2.00", "Ge -2.09 -3.18 -2.01", "Ge 2.12 -3.17 2.00", "Ge 2.12 -3.17 -2.01", "Ge -2.86 2.65 -2.04", "Ge -2.85 2.65 2.05", "Ge 2.88 2.65 2.04", "Ge 2.88 2.65 -2.05"]}, "in_the_perfect_crystal": {"nearest_atoms": "4 Ge at 2.72 Å", "ang_off_its_site": 0.0, "host_atoms_that_moved_over_0.3_bonds": 0, "Lowdin_charge_e": 0.38, "moment_added_to_the_cell_muB": 0.0, "charge_correction_eV": 0.17, "atoms": ["Te 0.00 0.00 0.00", "Ge 1.28 -0.91 2.22", "Ge 1.28 -0.91 -2.22", "Ge 0.00 2.72 0.00", "Ge -2.56 -0.91 0.00", "Ge -0.03 0.02 -4.07", "Ge -0.03 0.02 4.07", "Ge 1.16 -3.35 2.01", "Ge 1.16 -3.35 -2.01", "Ge 3.55 0.02 -2.01", "Ge 3.55 0.02 2.01", "Ge -3.52 0.02 -2.06", "Ge -1.19 3.31 -2.06", "Ge -3.52 0.02 2.06", "Ge -1.19 3.31 2.06", "Ge -2.33 -3.35 0.00", "Ge 2.38 3.31 0.00"]}}, "notes_on_the_results": {"doubts": ["In r²SCAN the clean cell would itself take up charge at that Fermi level, so the neutral line isn't the true reference there.", "Our DFT code warned of gap_may_close in HSE06 and the dielectric-dependent r²SCAN hybrid.", "So whatever happens over about 5 Å from a core may owe more to the cell than to a lone dislocation."]}, "run_times": ["r²SCAN relaxation of the host alone in the dipole's cell, with a search for lower electronic states, in our DFT code (560 atoms): 370 s on 32 vCPUs (AMD EPYC).", "a search of a defect's sites and shapes, with the learned potential PET-MAD, 2 runs (560 to 576 atoms): 236 to 567 s each on 16 vCPUs (AMD EPYC).", "r²SCAN relaxation of the defect in the dipole's cell, with a search for lower electronic states, in our DFT code, 12 runs (560 atoms): 31 to 133 s each on one H100.", "relaxations with a learned potential, and not DFT, 8 runs (560 to 576 atoms): 2 to 8 s each on one shared H100.", "HSE06 single point of the defect in the dipole's cell, with a search for lower electronic states, in our DFT code, 3 runs (560 atoms): 54 to 55 s each on one H100.", "HSE06 single point of the host alone in the dipole's cell, with a search for lower electronic states, in our DFT code (560 atoms): 45 s on one H200.", "r²SCAN relaxation of carriers that the clean core traps, in the dipole's cell, with a search for lower electronic states, in our DFT code, 2 runs (560 atoms): 383 to 656 s each on 32 vCPUs (AMD EPYC).", "dielectric-dependent r²SCAN hybrid single point of the defect in the dipole's cell, with a search for lower electronic states, in our DFT code (560 atoms): 68 s on one H100.", "dielectric-dependent r²SCAN hybrid single point of the host alone in the dipole's cell, with a search for lower electronic states, in our DFT code (560 atoms): 55 s on one H200.", "r²SCAN relaxation of the host alone in the perfect supercell, with a search for lower electronic states, in our DFT code (576 atoms): 359 s on 32 vCPUs (AMD EPYC).", "r²SCAN relaxation of the defect in the perfect supercell, with a search for lower electronic states, in our DFT code, 6 runs (576 atoms): 31 to 73 s each on one H100.", "HSE06 single point of the defect in the perfect supercell, with a search for lower electronic states, in our DFT code, 2 runs (576 atoms): 55 to 61 s each on one H100.", "HSE06 single point of the host alone in the perfect supercell, with a search for lower electronic states, in our DFT code (576 atoms): 46 s on one H200.", "dielectric-dependent r²SCAN hybrid single point of the defect in the perfect supercell, with a search for lower electronic states, in our DFT code (576 atoms): 70 s on one H100.", "dielectric-dependent r²SCAN hybrid single point of the host alone in the perfect supercell, with a search for lower electronic states, in our DFT code (576 atoms): 62 s on one H200."]}